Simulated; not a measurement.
{"formula": "ZnGa2Cl6", "space_group": "C2/c", "property": "orbital make-up of the electronic states", "method": {"name": "r²SCAN+rVV10, with Löwdin's projections of the states", "program": "our DFT code", "known_error": "In our tests on 61 crystals, our DFT code and VASP agreed within 0.05 eV on a centre and 1 point on a share nine times in ten, but another choice of orbitals often changes a share by 10 to 60% of itself, and typically moves a centre by 0.1 eV, or by 0.3 for an early metal's d and 0.7 for a metal's p."}, "notes": ["Our DFT code projects the states on free atoms' orbitals, made orthogonal by Löwdin's method, and our own script averages over energy, so counts and shares are approximate.", "A shell's centre is the mean energy of the middle 80% of its filled states, over all its element's atoms, and its marks are the means around their 10% and 90% points. Its count includes its share of the bonds, so a formally empty shell has one too.", "In our tests against measurement (in arXiv:1505.05245 and arXiv:2007.11150), r²SCAN put the d states of Zn and Cd 1.6 to 3.2 eV too high.", "Energies are from the valence-band top, and states are counted down to −17 eV. A shell may have gaps between its marks, so its centre is a mean and needn't be a level. Weight in a distant band can pull a mark far out, and the centre too.", "The shares of the highest filled and the lowest empty state are means over any states that are degenerate with them. Those within 0.3 eV can differ, since a flatter band nearby can outweigh that state.", "The rest of the states lies in shells that aren't named, such as most elements' outer s, or in no orbital, as between the atoms. Most metals' empty p shells aren't projected on, so their neighbours' counts and shares take in part of that weight.", "The remaining notes are on the crystal's structure and ground state.", "The gap of a halide in r²SCAN+rVV10 is typically 25 to 35% too narrow, by our tests."], "caution": "The crystal's structure or ground state is in some doubt; see the notes after the results.", "values": {"filled_shells": {"Zn 3d": {"electrons_per_atom": 10.0, "centre_eV": -5.27, "lower_mark_eV": -5.5, "upper_mark_eV": -3.9}, "Ga 4s": {"electrons_per_atom": 1.0, "centre_eV": -6.13, "lower_mark_eV": -14.1, "upper_mark_eV": -1.0}, "Ga 4p": {"electrons_per_atom": 1.6, "centre_eV": null, "lower_mark_eV": null, "upper_mark_eV": -0.7}, "Cl 3p": {"electrons_per_atom": 5.4, "centre_eV": -2.1, "lower_mark_eV": -4.6, "upper_mark_eV": -0.7}}, "shares_within_0.3_eV_of_the_valence_band_top_percent": {"Cl 3p": 72, "Ga 4p": 15, "Ga 4s": 10, "the rest": 2}, "shares_within_0.3_eV_of_the_conduction_band_bottom_percent": {"Ga 4s": 49, "Cl 3p": 30, "Ga 4p": 9, "the rest": 11}, "shares_of_the_highest_filled_state_percent": {"Cl 3p": 70, "Ga 4p": 18, "Ga 4s": 9, "the rest": 3}, "shares_of_the_lowest_empty_state_percent": {"Ga 4s": 50, "Cl 3p": 29, "Ga 4p": 9, "the rest": 12}}, "structure": {"cell": {"a": 13.966, "b": 11.16, "c": 6.182, "beta": 103.27}, "sites": [["Zn", "4e", 0, 0.0096, 0.25], ["Ga", "8f", 0.0876, 0.4169, 0.2662], ["Cl", "8f", 0.0944, 0.0984, 0.5603], ["Cl", "8f", 0.1674, 0.4247, 0.6368], ["Cl", "8f", 0.1441, 0.2657, 0.1201]], "relaxed_in": "r²SCAN+rVV10", "starting_structure": "a calculated one from the Alexandria database"}, "ground_state": {"method": "r²SCAN+rVV10", "program": "our DFT code", "energy_above_hull_meV_per_atom": 36, "magnetic_order": "none"}, "notes_on_the_results": {"notes": ["Part of Ga 4p lies far down, among the s bands, which pull its lower mark down to −15.3 eV, and can pull its centre too, which comes out at −5.43 eV, so neither is given as a value.", "The remaining notes are on the crystal's structure and ground state.", "The crystal's relaxation moved far from the starting structure."]}, "run_times": {"this_property": ["Our DFT code, r²SCAN+rVV10 single point with density of states (18 atoms, 36 k-points, 441-point k-mesh for the density of states): 72 s on 16 vCPUs (Intel Xeon)."]}}